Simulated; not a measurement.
{"formula": "CaSnF6", "space_group": "Fm-3m", "property": "large polarons", "method": {"name": "r²SCAN, by Fröhlich's model and Feynman's solution of it, from the band masses, the Born charges and the vibrations at Γ", "program": "dft", "known_error": "In our tests on six simple semiconductors and halides, the electrons' coupling lay within 20% of the value that follows from measurements in five (listed by Devreese, arXiv:cond-mat/0004497) and was half of it in CuCl (whose measured phonon we took from memory), and holes, edges of d or f bands and compounds of Pb, Bi or Po weren't tested."}, "notes": ["Spin–orbit coupling is left out. Where the edge is made of the p, d or f levels of Sn, it can change a mass severalfold, and the other values change with the mass.", "Masses are in electron masses, at the polar phonons' energy from each band edge, and α is the Fröhlich coupling. The model leaves out short-range forces, which can trap a carrier whatever its α.", "The remaining notes are on the crystal's structure and ground state.", "The gap of a halide in r²SCAN is typically 25 to 35% too narrow, by our tests."], "caution": "Some of these results are doubtful; see the notes after them.", "values": {"electron_frohlich_coupling": null, "electron_polaron_binding_meV": null, "electron_polaron_mass_m_e": null, "hole_frohlich_coupling": null, "hole_polaron_binding_meV": null, "hole_polaron_mass_m_e": null, "mean_longitudinal_polar_phonon_meV": null}, "structure": {"cell": {"a": 8.427}, "sites": [["Ca", "4a", 0, 0, 0], ["Sn", "4b", 0.5, 0.5, 0.5], ["F", "24e", 0.2664, 0, 0]], "relaxed_in": "r²SCAN", "starting_structure": "a calculated one from the Materials Project"}, "ground_state": {"method": "r²SCAN", "program": "dft", "energy_above_hull_meV_per_atom": 0, "magnetic_order": "none"}, "notes_on_the_results": {"notes": ["A vibration at Γ is too near zero to tell whether the crystal would distort. It lies at 24i cm⁻¹, and its kinetic energy is 100% F.", "ε∞ is 1.84. What follows is for the undistorted crystal, and leaves out any vibration that stays imaginary with the long wave's own field. By the others, 1/ε∞ − 1/ε₀, as a mean over directions, is 0.320. The longitudinal polar modes that screen most lie between 32 and 80 meV. Of all this, only ε∞ counts as a value.", "Electrons, at Γ: the conductivity mass is 0.74, and α uses ⟨√m⟩² = 0.74. Summed over the polar modes, α is 4.79, and with a mean phonon of 47 meV the length √(ħ/2mω) is 10.5 Å. The polaron is bound by 242 meV, and its mass is 2.6. None of these numbers for the electrons counts as a value, since the crystal may distort.", "Holes, at Γ: the conductivity mass is 5.1, and α uses ⟨√m⟩² = 6.5, over 3 bands. Summed over the polar modes, α is 14.17, and with a mean phonon of 47 meV the length √(ħ/2mω) is 3.5 Å. The polaron is bound by 1140 meV, and its mass is 5000. With the band's anisotropy, the coupling is taken to add to the polaron's mass as α = 15.65 would in a round band. The bands' mixing, which is left out, would make the polaron heavier. By direction and band, the masses run from about 3.0 to 81 or more, so one mass stands for them only roughly. The polaron's binding and mass are unsure, since so strongly coupled a carrier may well trap itself and hop, which a large polaron's model doesn't describe. None of these numbers for the holes counts as a value, since the crystal may distort."]}, "run_times": {"this_property": ["r²SCAN DFPT Γ-point phonons, permittivity and Born charges with their ground state (8 atoms, 4×4×4 k-mesh): 64 s on 4 vCPUs (AMD EPYC).", "r²SCAN single point with band energies (8 atoms, 4×4×4 k-mesh, bands at 49 k-points): 4 s on 4 vCPUs (AMD EPYC).", "Together these used 4.5 vCPU-minutes."]}}